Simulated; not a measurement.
{"formula": "PdPt7Bi2As2", "space_group": "I4/mmm", "property": "optical response and colour of a metal", "method": {"name": "r²SCAN", "program": "dft", "known_error": "In our tests on 21 metals, its reflectance near 633 nm missed the measured one by 4 percentage points in the median, but by 19 to 28 in copper, TiN and AuAl₂, and in an earlier test by 38 in VN."}, "notes": ["The spectrum is that of independent particles, without local fields or spin–orbit coupling. The free electrons' damping isn't calculated, but taken as 0.1 eV. The transitions between bands are smeared by 0.1 eV, and their lifetimes, which would smooth peaks and dips, are left out.", "A reflectance is a flat surface's at normal incidence, and the colour is that of its mirror reflection in daylight. They and ε are means over polarisations. The film is free-standing and has that mean ε, and the sunlight is AM1.5G. The sphere is far smaller than the wavelength, and a value for a range is a mean over photon energy.", "The lowest plasmon is taken as the first energy at which ε₁ rises through zero with an ε₂ under 2, or under 5 if that zero is sharp. The strongest peak of energy loss can lie far higher. Over 8 eV ε₁ often grazes zero, so the plasmon can be many eV wide, and another zero could have counted. Its energy hasn't been tested against measurement."], "values": {"unscreened_plasma_energy_of_free_electrons_eV": 4.4, "least_unscreened_plasma_energy_over_polarisations_eV": 2.68, "polarisation_of_plasmon_and_onset": "across c", "lowest_plasmon_eV": 14.25, "interband_onset_eV": null, "reflectance_percent": {"450 nm": 58, "550 nm": 63, "633 nm": 65, "650 nm": 65}, "permittivity_at_633_nm": {"ε1": -9.7, "ε2": 20}, "interband_ε2": {"0.5 eV": 99, "0.75 eV": 53, "1 eV": 45, "1.25 eV": 43, "1.5 eV": 30, "2 eV": 20, "3 eV": 13, "5 eV": 5.7}, "plasmonic_quality_−ε1/ε2_at_633_nm": 0.47, "colour_CIELAB": {"L*": 83, "a*": 0, "b*": 4, "C*": 4}, "sunlight_absorbed_by_an_opaque_piece_percent": 32, "daylight_through_a_10_nm_film_percent": 23, "width_of_hyperbolic_range_eV": 0.0, "absorption_of_a_small_sphere_in_water_um2_per_um3": {"400 to 700 nm": 15, "700 to 1350 nm": 3.5}, "mean_interband_ε2_from_800_to_2500_nm": 49}, "structure": {"cell": {"a": 3.946, "c": 30.204}, "sites": [["Pd", "2a", 0, 0, 0], ["Pt", "2b", 0, 0, 0.5], ["Pt", "4e", 0, 0, 0.3038], ["Pt", "8g", 0, 0.5, 0.0673], ["Bi", "4e", 0, 0, 0.2111], ["As", "4e", 0, 0, 0.3841]], "relaxed_in": "r²SCAN", "starting_structure": "a calculated one from the Alexandria database"}, "ground_state": {"method": "r²SCAN", "program": "dft", "energy_above_hull_meV_per_atom": 10, "magnetic_order": "none"}, "notes_on_the_results": {"notes": ["The free electrons' plasma energy is 4.40 eV (5.0 across c and 2.7 along c). The plasmon is given for light polarised across c, where the crystal conducts best. That polarisation's ε₁ first rises through zero at 7.59 eV, but with an ε₂ of 3.4 that is too damped to count as a plasmon. With such a loss a zero counts only if its width is under a fifth of its energy, and this one's width is more than that energy. The lowest zero that is sharp, or has little loss, is the plasmon at 14.25 eV.", "For light polarised across c, the ε₂ of the transitions between bands is already over 1 at 0.3 eV, the lowest energy that is looked at, so no onset is given. A clear window, in which it stays under 1 just above the plasmon, is looked for only where the plasmon lies under 5 eV.", "At 633 nm, by axis, ε is −14 + 20i across c and −0.80 + 21i along c. Depending on the polarisation, it reflects 70% across c and 55% along c, a contrast of 14 points by the unrounded values.", "The absorption of a small sphere of it in water has no strong, clear peak between 0.5 and 5 eV, but rises to 99 μm² per μm³ by 5 eV. The sphere's plasmon needs ε₁ near −3.5 and a small ε₂.", "From 0.58 eV to 1.22 eV, ε₁ is negative for one polarisation and positive for another, and that is the widest of several such stretches. But to count as hyperbolic it has to be larger in size than ε₂ in both, and no such range is 0.05 eV wide. Within that stretch it comes nearest at 1.08 eV, where ε is −31 + 49i across c and 10 + 42i along c."]}, "run_times": {"this_property": ["r²SCAN single point with independent-particle optics (12 atoms, 256 k-points, 128-point k-mesh for the optics, 213 bands, k·p interpolation between the k-points): 2.5 min on 4 vCPUs (AMD EPYC)."]}}